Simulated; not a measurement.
{"series": "The ions of MEt2(NH2), in the gas", "what_changes": "the central atom, M", "about": "These values are gathered from the members' own records, and the series may have further members that aren't given here. A pair of members is compared in the methods that have both. The methods disagree on it if two put it in opposite orders, each by more than any stated margin, and it's otherwise too close to tell if one is within that margin. Signs are counted likewise. A percentage is null where the mean size is within the margin. Agreement between methods doesn't show that they're right.", "quantities": [{"quantity": "the vertical ionisation energy, in eV", "methods_and_checks": ["Single points in PySCF, in a triple-zeta basis with diffuse functions (quadruple zeta for CCSD(T)), on ωB97X-D3(BJ) structures, with a shared spin–orbit shift and, unless the value is vertical, zero-point energy. A member may never have been made. The check that follows covers only the members that are marked as within it. On 24 measured vertical ionisation energies of transition metals' compounds (d⁰ and d¹⁰ halides and oxides, metallocenes and two carbonyls), ωB97M-V is off by a mean of 0.22 eV (2.3%), which passes the limit of 5% that was set beforehand, as do its trends."], "members": [{"member": "ScEt2(NH2)", "note": "ScEt2(NH2) has 2 further Sc–C contacts at a bonding distance (2.56 Å) and 2 further Sc–H contacts at a bonding distance (2.25 Å).", "ωB97M-V": 8.05, "PBE0-D3(BJ)": 7.71, "r²SCAN-D4": 7.53, "B2GP-PLYP-D3(BJ)": 7.88, "CCSD(T)": 8.03}, {"member": "YEt2(NH2)", "note": "YEt2(NH2) has 2 further Y–C contacts at a bonding distance (2.71 Å) and 2 further Y–H contacts at a bonding distance (2.39 Å).", "ωB97M-V": 7.85, "PBE0-D3(BJ)": 7.48, "r²SCAN-D4": 7.29, "B2GP-PLYP-D3(BJ)": 7.64, "CCSD(T)": 7.82}, {"member": "LaEt2(NH2)", "note": "LaEt2(NH2) has 2 further La–C contacts at a bonding distance (2.91 Å) and 2 further La–H contacts at a bonding distance (2.51 Å).", "ωB97M-V": 7.57, "PBE0-D3(BJ)": 7.24, "r²SCAN-D4": 7.05, "B2GP-PLYP-D3(BJ)": 7.46, "CCSD(T)": 7.54}], "agreement": {"margin": 0.05, "all methods": {"on_each_member's_sign": {"agree": 3, "disagree": 0}, "on_each_pair's_order": {"agree": 3, "disagree": 0}}, "PBE0-D3(BJ) against ωB97M-V": {"on_each_member's_sign": {"agree": 3, "disagree": 0}, "on_each_pair's_order": {"agree": 3, "disagree": 0}, "mean_difference": -0.347, "mean_absolute_difference_as_percent_of_the_mean_size": 4.4, "mean_absolute_difference_in_changes_between_members_as_percent_of_their_mean_size": 8.3}, "r²SCAN-D4 against ωB97M-V": {"on_each_member's_sign": {"agree": 3, "disagree": 0}, "on_each_pair's_order": {"agree": 3, "disagree": 0}, "mean_difference": -0.533, "mean_absolute_difference_as_percent_of_the_mean_size": 6.8, "mean_absolute_difference_in_changes_between_members_as_percent_of_their_mean_size": 8.3}, "B2GP-PLYP-D3(BJ) against ωB97M-V": {"on_each_member's_sign": {"agree": 3, "disagree": 0}, "on_each_pair's_order": {"agree": 3, "disagree": 0}, "mean_difference": -0.163, "mean_absolute_difference_as_percent_of_the_mean_size": 2.1, "mean_absolute_difference_in_changes_between_members_as_percent_of_their_mean_size": 20.8}, "CCSD(T) against ωB97M-V": {"on_each_member's_sign": {"agree": 3, "disagree": 0}, "on_each_pair's_order": {"agree": 3, "disagree": 0}, "mean_difference": -0.0267, "mean_absolute_difference_as_percent_of_the_mean_size": 0.3, "mean_absolute_difference_in_changes_between_members_as_percent_of_their_mean_size": 2.1}}}, {"quantity": "the adiabatic ionisation energy, in eV", "methods_and_checks": ["Single points in PySCF, in a triple-zeta basis with diffuse functions (quadruple zeta for CCSD(T)), on ωB97X-D3(BJ) structures, with a shared spin–orbit shift and, unless the value is vertical, zero-point energy. A member may never have been made. Each ion has the lowest form that any start reached. Other isomers weren't searched for, and may lie lower. The check that follows covers only the members that are marked as within it. On 23 measured adiabatic ionisation energies of transition metals' compounds (small oxides, carbonyls, Cp compounds and three monofluorides), ωB97M-V is off by a mean of 0.22 eV (2.9%), which passes the limit of 5% that was set beforehand, as do its trends."], "members": [{"member": "ScEt2(NH2)", "note": "ScEt2(NH2) has 2 further Sc–C contacts at a bonding distance (2.56 Å) and 2 further Sc–H contacts at a bonding distance (2.25 Å).", "ωB97M-V": 7.28, "PBE0-D3(BJ)": 7.11, "r²SCAN-D4": 6.99, "B2GP-PLYP-D3(BJ)": 7.2, "CCSD(T)": 7.32}, {"member": "YEt2(NH2)", "note": "YEt2(NH2) has 2 further Y–C contacts at a bonding distance (2.71 Å) and 2 further Y–H contacts at a bonding distance (2.39 Å).", "ωB97M-V": 7.03, "PBE0-D3(BJ)": 6.86, "r²SCAN-D4": 6.74, "B2GP-PLYP-D3(BJ)": 6.95, "CCSD(T)": 7.07}, {"member": "LaEt2(NH2)", "note": "LaEt2(NH2) has 2 further La–C contacts at a bonding distance (2.91 Å) and 2 further La–H contacts at a bonding distance (2.51 Å).", "ωB97M-V": 6.55, "PBE0-D3(BJ)": 6.43, "r²SCAN-D4": 6.3, "B2GP-PLYP-D3(BJ)": 6.47, "CCSD(T)": 6.56}], "agreement": {"margin": 0.05, "all methods": {"on_each_member's_sign": {"agree": 3, "disagree": 0}, "on_each_pair's_order": {"agree": 3, "disagree": 0}}, "PBE0-D3(BJ) against ωB97M-V": {"on_each_member's_sign": {"agree": 3, "disagree": 0}, "on_each_pair's_order": {"agree": 3, "disagree": 0}, "mean_difference": -0.153, "mean_absolute_difference_as_percent_of_the_mean_size": 2.2, "mean_absolute_difference_in_changes_between_members_as_percent_of_their_mean_size": 6.8}, "r²SCAN-D4 against ωB97M-V": {"on_each_member's_sign": {"agree": 3, "disagree": 0}, "on_each_pair's_order": {"agree": 3, "disagree": 0}, "mean_difference": -0.277, "mean_absolute_difference_as_percent_of_the_mean_size": 4.0, "mean_absolute_difference_in_changes_between_members_as_percent_of_their_mean_size": 5.5}, "B2GP-PLYP-D3(BJ) against ωB97M-V": {"on_each_member's_sign": {"agree": 3, "disagree": 0}, "on_each_pair's_order": {"agree": 3, "disagree": 0}, "mean_difference": -0.08, "mean_absolute_difference_as_percent_of_the_mean_size": 1.2, "mean_absolute_difference_in_changes_between_members_as_percent_of_their_mean_size": 0.0}, "CCSD(T) against ωB97M-V": {"on_each_member's_sign": {"agree": 3, "disagree": 0}, "on_each_pair's_order": {"agree": 3, "disagree": 0}, "mean_difference": 0.03, "mean_absolute_difference_as_percent_of_the_mean_size": 0.4, "mean_absolute_difference_in_changes_between_members_as_percent_of_their_mean_size": 4.1}}}, {"quantity": "the adiabatic electron affinity, in eV", "methods_and_checks": ["Single points in PySCF, in a triple-zeta basis with diffuse functions (quadruple zeta for CCSD(T)), on ωB97X-D3(BJ) structures, with a shared spin–orbit shift and, unless the value is vertical, zero-point energy. A member may never have been made. Each ion has the lowest form that any start reached. Other isomers weren't searched for, and may lie lower. The check that follows covers only the members that are marked as within it. On 36 measured adiabatic electron affinities of transition metals' compounds (mostly oxides and carbonyls, with only two halides), ωB97M-V is off by a mean of 0.20 eV (9.8%), which passes the limit of 12% that was set beforehand, as do its trends."], "members": [{"member": "ScEt2(NH2)", "note": "ScEt2(NH2) has 2 further Sc–C contacts at a bonding distance (2.56 Å) and 2 further Sc–H contacts at a bonding distance (2.25 Å). ScEt2(NH2)⁻ has 2 stretched or broken Sc–H bonds (3.29, 3.39 Å). So this value isn't comparable with an intact ion's.", "ωB97M-V": 0.18, "PBE0-D3(BJ)": 0.32, "r²SCAN-D4": 0.29, "B2GP-PLYP-D3(BJ)": 0.29, "CCSD(T)": 0.36}, {"member": "YEt2(NH2)", "note": "YEt2(NH2) has 2 further Y–C contacts at a bonding distance (2.71 Å) and 2 further Y–H contacts at a bonding distance (2.39 Å). YEt2(NH2)⁻ has 2 stretched or broken Y–H bonds (3.41, 3.49 Å). So this value isn't comparable with an intact ion's.", "ωB97M-V": 0.28, "PBE0-D3(BJ)": 0.43, "r²SCAN-D4": 0.41, "B2GP-PLYP-D3(BJ)": 0.41, "CCSD(T)": 0.49}, {"member": "LaEt2(NH2)", "note": "LaEt2(NH2) has 2 further La–C contacts at a bonding distance (2.91 Å) and 2 further La–H contacts at a bonding distance (2.51 Å).", "ωB97M-V": 0.18, "PBE0-D3(BJ)": 0.31, "r²SCAN-D4": 0.33, "B2GP-PLYP-D3(BJ)": 0.3, "CCSD(T)": 0.38}], "agreement": {"margin": 0.05, "all methods": {"on_each_member's_sign": {"agree": 3, "disagree": 0}, "on_each_pair's_order": {"agree": 2, "disagree": 0, "too_close_to_tell": 1}}, "PBE0-D3(BJ) against ωB97M-V": {"on_each_member's_sign": {"agree": 3, "disagree": 0}, "on_each_pair's_order": {"agree": 2, "disagree": 0, "too_close_to_tell": 1}, "mean_difference": 0.14, "mean_absolute_difference_as_percent_of_the_mean_size": 65.6, "mean_absolute_difference_in_changes_between_members_as_percent_of_their_mean_size": 20.0}, "r²SCAN-D4 against ωB97M-V": {"on_each_member's_sign": {"agree": 3, "disagree": 0}, "on_each_pair's_order": {"agree": 2, "disagree": 0, "too_close_to_tell": 1}, "mean_difference": 0.13, "mean_absolute_difference_as_percent_of_the_mean_size": 60.9, "mean_absolute_difference_in_changes_between_members_as_percent_of_their_mean_size": 40.0}, "B2GP-PLYP-D3(BJ) against ωB97M-V": {"on_each_member's_sign": {"agree": 3, "disagree": 0}, "on_each_pair's_order": {"agree": 2, "disagree": 0, "too_close_to_tell": 1}, "mean_difference": 0.12, "mean_absolute_difference_as_percent_of_the_mean_size": 56.2, "mean_absolute_difference_in_changes_between_members_as_percent_of_their_mean_size": 20.0}, "CCSD(T) against ωB97M-V": {"on_each_member's_sign": {"agree": 3, "disagree": 0}, "on_each_pair's_order": {"agree": 2, "disagree": 0, "too_close_to_tell": 1}, "mean_difference": 0.197, "mean_absolute_difference_as_percent_of_the_mean_size": 92.2, "mean_absolute_difference_in_changes_between_members_as_percent_of_their_mean_size": 30.0}}}, {"quantity": "the peak of the total cross section for ionisation by electrons, in Å²", "methods_and_checks": ["The binary-encounter-Bethe (BEB) model, on PySCF's Hartree–Fock orbitals with its threshold moved to DFT's ionisation energy, or on G₀W₀'s levels from ωB97X-D3(BJ). Both have core potentials beyond Ne. On 1 measured peak cross section of a transition metal's compound, BEB on Hartree–Fock's levels is off by 0.30 Å² (2.0%), but that is too few to judge."], "members": [{"member": "ScEt2(NH2)", "note": "ScEt2(NH2) has 2 further Sc–C contacts at a bonding distance (2.56 Å) and 2 further Sc–H contacts at a bonding distance (2.25 Å).", "BEB on Hartree–Fock's levels": 17.9, "BEB on G₀W₀'s levels": 20.2}, {"member": "YEt2(NH2)", "note": "YEt2(NH2) has 2 further Y–C contacts at a bonding distance (2.71 Å) and 2 further Y–H contacts at a bonding distance (2.39 Å).", "BEB on Hartree–Fock's levels": 18.9, "BEB on G₀W₀'s levels": 21.3}, {"member": "LaEt2(NH2)", "note": "LaEt2(NH2) has 2 further La–C contacts at a bonding distance (2.91 Å) and 2 further La–H contacts at a bonding distance (2.51 Å).", "BEB on Hartree–Fock's levels": 20.3, "BEB on G₀W₀'s levels": 23.0}], "agreement": {"BEB on G₀W₀'s levels against BEB on Hartree–Fock's levels": {"on_each_member's_sign": {"agree": 3, "disagree": 0}, "on_each_pair's_order": {"agree": 3, "disagree": 0}, "mean_difference": 2.47, "mean_absolute_difference_as_percent_of_the_mean_size": 13.0, "mean_absolute_difference_in_changes_between_members_as_percent_of_their_mean_size": 16.7}}}, {"quantity": "the mean static electronic polarisability, in Å³", "methods_and_checks": ["ωB97M-V without its VV10 term, in PySCF, with all electrons in x2c-TZVPPall and diffuse functions. The polarisability is the electronic part alone, from the dipole in small static fields. The check that follows covers only the members that are marked as within it. On 16 measured polarisabilities (of hydrides, halides, three metallocenes and OsO4), ωB97M-V is off by a mean of 0.31 Å³ (3.6%), which passes the limit of 6% that was set beforehand, as do its trends."], "members": [{"member": "ScEt2(NH2)", "note": "ScEt2(NH2) has 2 further Sc–C contacts at a bonding distance (2.56 Å) and 2 further Sc–H contacts at a bonding distance (2.25 Å).", "ωB97M-V": 14.7}, {"member": "YEt2(NH2)", "note": "YEt2(NH2) has 2 further Y–C contacts at a bonding distance (2.71 Å) and 2 further Y–H contacts at a bonding distance (2.39 Å).", "ωB97M-V": 15.5}, {"member": "LaEt2(NH2)", "note": "LaEt2(NH2) has 2 further La–C contacts at a bonding distance (2.91 Å) and 2 further La–H contacts at a bonding distance (2.51 Å).", "ωB97M-V": 17.1}]}]}